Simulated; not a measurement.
{"formula": "C14H10BrF3O4", "space_group": "P-1", "property": "spin–orbit splittings at the band edges", "method": {"name": "r²SCAN with spin–orbit coupling", "program": "dft", "known_error": "In our tests on 11 semiconductors with no atom heavier than tellurium, r²SCAN's split-off energies were typically 5% under the measured ones (in Carrier and Wei, arXiv:cond-mat/0403409), while its gaps are usually too narrow, and its spin splittings have had only one test against measurement (Sakano et al., arXiv:1205.3005)."}, "notes": ["The bands, and so the gap, were made self-consistent with spin–orbit coupling, with no atom moved.", "The crystal has an inversion, which with time reversal keeps every level twofold, so no band's spins are split.", "Coordinates of k are in the reciprocal axes of the conventional cell.", "The remaining notes are on the crystal's structure and ground state.", "In a crystal of molecules, the gap in r²SCAN+rVV10 was typically 35 to 45% narrower than by G₀W₀ in our tests."], "structure": {"cell": {"a": 6.015, "b": 10.761, "c": 10.837, "alpha": 101.81, "beta": 92.75, "gamma": 105.39}, "sites": [["C", "2i", 0.001, 0.1168, 0.271], ["C", "2i", 0.0303, 0.7419, 0.8854], ["C", "2i", 0.0424, 0.3003, 0.0076], ["C", "2i", 0.0564, 0.164, 0.1586], ["C", "2i", 0.0876, 0.0223, 0.3026], ["C", "2i", 0.1442, 0.8206, 0.6402], ["C", "2i", 0.204, 0.2485, 0.9435], ["C", "2i", 0.2143, 0.1119, 0.0879], ["C", "2i", 0.2109, 0.5897, 0.3161], ["C", "2i", 0.2432, 0.9674, 0.2262], ["C", "2i", 0.292, 0.1543, 0.9812], ["C", "2i", 0.3866, 0.2689, 0.5916], ["C", "2i", 0.4667, 0.6221, 0.3019], ["C", "2i", 0.4881, 0.3572, 0.8303], ["H", "2i", -0.026, 0.3713, 0.9726], ["H", "2i", 0.049, 0.9856, 0.387], ["H", "2i", 0.1561, 0.7014, 0.8357], ["H", "2i", 0.111, 0.511, 0.2382], ["H", "2i", 0.1552, 0.6784, 0.3156], ["H", "2i", 0.1786, 0.5605, 0.4055], ["H", "2i", 0.2025, 0.2527, 0.6009], ["H", "2i", 0.4162, 0.1144, 0.9291], ["H", "2i", 0.4224, 0.2949, 0.501], ["H", "2i", 0.4339, 0.178, 0.5943], ["O", "2i", 0.2643, 0.286, 0.832], ["O", "2i", 0.2984, 0.016, 0.1203], ["O", "2i", 0.3329, 0.8847, 0.248], ["O", "2i", 0.3726, 0.6019, 0.0776], ["Br", "2i", 0.4329, 0.5426, 0.6973], ["F", "2i", 0.0347, 0.6921, 0.5924], ["F", "2i", 0.1895, 0.8786, 0.5421], ["F", "2i", 0.3507, 0.8261, 0.6986]], "relaxed_in": "r²SCAN+rVV10", "starting_structure": "a measured one from the Crystallography Open Database"}, "values": {"r²SCAN_gap_without_the_coupling_eV": 2.83, "r²SCAN_gap_with_the_coupling_eV": 2.83, "valence_top_at": "near k = (0.48, 0.06, −0.52)", "conduction_bottom_at": "near k = (0.5, −0.08, 0)", "valence_spin_splitting_meV": 0, "valence_spin_splitting_coefficient_α_eV_Å": 0, "conduction_spin_splitting_meV": 0, "conduction_spin_splitting_coefficient_α_eV_Å": 0}, "ground_state": {"method": "r²SCAN+rVV10", "program": "dft", "energy_above_hull_meV_per_atom": 256, "magnetic_order": "none"}, "notes_on_the_results": {"notes": ["Without the coupling, neither edge is a threefold level that lies clear of the other bands, so no split-off energy is given.", "The remaining notes are on the crystal's structure and ground state.", "Its volume ends 8% smaller than in the measured structure from which it began. The calculation leaves out thermal and zero-point expansion."]}, "run_times": {"this_property": ["r²SCAN single point, 2 runs (64 atoms): 11 s (16 k-points) and 31 s (60 k-points) on 16 vCPUs (Intel Xeon).", "r²SCAN single point with band energies, 2 runs (64 atoms, 16 k-points): 27 s (bands at 61 k-points) and 32 s (bands at 90 k-points) on 16 vCPUs (Intel Xeon).", "r²SCAN+SOC single point with band energies (64 atoms, 16 k-points, with a search for the band edges over many further k-points): 68 s on 16 vCPUs (Intel Xeon).", "Together these used 45 vCPU-minutes."]}}